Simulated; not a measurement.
{"formula": "CaLaNi4Ge4", "space_group": "P4/mmm", "property": "plasma frequency and Fermi velocity", "method": {"name": "r²SCAN", "program": "The DFT code and BoltzTraP2 26.3.1", "known_error": "In our tests on 28 metals, its plasma frequencies missed the measured ones by 13% in the median and were mostly too high, most of all in the magnets Fe and FeSn, at 1.7 and 2.6 times the measured."}, "notes": ["BoltzTraP2 interpolated the bands from 1904 irreducible k-points. The sums over the Fermi surface are at 300 K, without spin–orbit coupling. The plasma frequency is Drude's, unscreened. All electrons are taken to have one mean free path λ, which isn't calculated. Correlations that make electrons heavier are left out."], "values": {"plasma_frequency_eV": 4.46, "rms_fermi_velocity_1e5_m_per_s": 4.07, "resistivity_times_mean_free_path_1e-16_ohm_m2": 11.5, "lowest_plasma_frequency_eV": 4.44, "highest_plasma_frequency_eV": 4.46, "resistivity_times_mean_free_path_along_best_axis_1e-16_ohm_m2": 10.7, "resistivity_times_mean_free_path_along_worst_axis_1e-16_ohm_m2": 13.5}, "structure": {"cell": {"a": 4.123, "c": 9.932}, "sites": [["Ca", "1a", 0, 0, 0], ["La", "1d", 0.5, 0.5, 0.5], ["Ni", "4i", 0, 0.5, 0.2463], ["Ge", "2g", 0, 0, 0.3623], ["Ge", "2h", 0.5, 0.5, 0.1317]], "relaxed_in": "r²SCAN", "starting_structure": "a calculated one, made by putting other elements into a structure from the Materials Project or the Crystallography Open Database and relaxing it with the learned potential PET-OMat"}, "ground_state": {"method": "r²SCAN", "program": "dft", "energy_above_hull_meV_per_atom": 6, "magnetic_order": "none"}, "notes_on_the_results": {"notes": ["The plasma frequency is 4.46 eV in the ab plane and 4.44 along c, with a root mean square of 4.46. On their own k-mesh, these sums have 0.78 states per eV and atom at the Fermi level.", "The resistivity times λ is 10.7 × 10⁻¹⁶ Ω m² in the ab plane and 13.5 along c, with a harmonic mean of 11.5."]}, "run_times": {"this_property": ["r²SCAN single point with band energies (10 atoms, 256 k-points, bands at 56 k-points): 20 s on 4 vCPUs (AMD EPYC).", "r²SCAN single point with band energies, 9 runs (10 atoms, 256 k-points): from 11 s (bands at 126 k-points) to 30 s (bands at 952 k-points) on 16 vCPUs (AMD EPYC), summing to 2.8 min.", "BoltzTraP2, band interpolation and Boltzmann transport, 5 runs (10 atoms, 7 bands): from 6 s (56 irreducible k-points) to 41 s (1,904 irreducible k-points) on 4 vCPUs (AMD EPYC), summing to 77 s.", "Together these used 50 vCPU-minutes."]}}